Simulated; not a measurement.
{"formula": "Ta4Fe4Si7", "space_group": "I4/mmm", "property": "magnetic moments under pressure", "method": {"name": "r²SCAN, from cells of slightly less and more volume with the shape and atoms relaxed, at 0 K", "program": "dft", "known_error": "In our tests of r²SCAN on three strongly magnetic metals, the net moment's fall with pressure was within 12% of the measured one in two of them, but three times too small in YFe₂, and in 29 crystals whose d ln m/d ln V was 1 or more, another meta-GGA found no magnetic order in half, and typically differed by a factor of two in the rest."}, "notes": ["The values leave out spin–orbit coupling.", "The remaining notes are on the crystal's structure and ground state.", "r²SCAN can give a metal moments that are too large, or that the real one lacks, and can choose the wrong order."], "structure": {"cell": {"a": 12.691, "c": 4.867}, "sites": [["Ta", "8h", 0.3665, 0.3665, 0], ["Ta", "8i", 0.1889, 0, 0], ["Fe", "16k", 0.1494, 0.6494, 0.25], ["Si", "4e", 0, 0, 0.2502], ["Si", "8h", 0.2074, 0.2074, 0], ["Si", "8i", 0.4067, 0, 0], ["Si", "8j", 0.2059, 0.5, 0]], "relaxed_in": "r²SCAN", "starting_structure": "a calculated one from the Materials Project"}, "values": {"log_moment_slope_with_log_volume": 2.87, "hydrostatic_bulk_modulus_GPa": 206}, "ground_state": {"method": "r²SCAN", "program": "dft", "energy_above_hull_meV_per_atom": 0, "magnetic_order": "antiferromagnetic"}, "notes_on_the_results": {"notes": ["With 2% less and more volume (steps of 0.02 in ln V), and the shape and atoms relaxed, in the same magnetic order, the pressure changes by +4.27 and −3.95 GPa, which is a bulk modulus of 206 GPa. Each 1% of volume changes a by 0.35% and c by 0.30%.", "The integral of the spin density's size, which is 0.50 μB per atom, changes by −6.15% when squeezed and by +5.34% when stretched, so d ln m/d ln V is 2.87."]}, "run_times": {"this_property": ["r²SCAN relaxation in a fixed cell, 5 runs (30 atoms, 320 k-points, spin-polarised): from 1.8 min (2 steps) to 3.3 min (4 steps) on 16 vCPUs (AMD EPYC), summing to 13 min."]}}